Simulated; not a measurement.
{"formula": "CaY3Mn4O12", "space_group": "Pm", "property": "relaxed structure and formation energy", "method": {"name": "r²SCAN+U (U = 1.7 eV on Mn)", "program": "dft", "known_error": "On oxides and halides with a U in our tests, it missed measured formation enthalpies by 0.03 eV per atom and volumes by 1% on average. Its competing phases and elements may have used any of our builds. Put on one zero, their energies agreed within 0.13 meV per atom in nine of ten, but about one magnetic run in fifty ended in another state."}, "notes": ["A learned potential took the relaxation's first steps, and DFT finished it. No distortion of lower symmetry was looked for, except any that an order of spins or orbitals brings, so the crystal may be unstable against one.", "The hull is built from a list of measured and predicted phases of these elements, in the same method. Most of those were relaxed by a learned potential and then loosely by DFT, which in a few left the potential's cell as it was.", "The energies of the metals with a U, and of O₂, F₂ and Cl₂, each have a shift that is fitted to measured formation enthalpies.", "The states at the Fermi level are averaged over about 0.1 eV.", "A label such as Y1 counts that element's sites, in the structure's order.", "The formation energy is relative to fcc Ca, hcp Y (ferromagnetic in r²SCAN, unlike the real metal; the moments lower that metal by about 40 meV per Y atom), Mn's fitted energy and O₂'s fitted energy.", "Our list of phases has no other structure of this formula, so none was compared.", "r²SCAN+U can choose the wrong magnetic order, or give one to a crystal that really has none."], "caution": "Some of these results are doubtful; see the notes after them.", "values": {"formation_energy_eV_per_atom": -2.926, "energy_above_hull_meV_per_atom": 2, "band_gap_eV": 0.0, "states_at_fermi_level_per_eV_per_atom": 0.07, "unenhanced_sommerfeld_coefficient_mJ_per_K2_per_mol_of_atoms": 0.17, "density_g_per_cm3": 5.39, "volume_Å3_per_atom": 11.07, "magnetic_order": "ferromagnetic", "kind_of_order_is_decided_in_this_method": false, "net_moment_μB_per_formula_unit": 15.0, "dimensions_of_bonding": 3, "is_polar": true, "nearest_neighbours_Å": {"Mn–O": 1.91, "Y–O": 2.25, "Ca–O": 2.3}, "neighbours": {"Ca": "8 O at 2.30 to 2.67 Å [1 more O at 3.09 Å]", "Y1, Y2 and Y3": "8 O at 2.25 to 2.64 Å [1 more O at 3.13 to 3.15 Å]", "Mn1": "6 O at 1.93 to 2.14 Å [MnO₆ octahedron, uneven bonds, angles 87 to 94°]", "Mn2": "6 O at 1.91 to 2.03 Å [MnO₆ octahedron, angles 87 to 93°]", "O1 and O2": "2 Mn at 1.93 to 1.95 Å (146 to 148° apart), 1 Y at 2.26 to 2.28 Å and 1 Ca at 2.30 to 2.38 Å", "O3 and O4": "2 Mn at 1.96 Å (147° apart) and 2 Y at 2.25 to 2.33 Å", "O5": "2 Mn at 1.94 and 2.00 Å (151° apart), 1 Ca at 2.36 Å and 2 Y at 2.50 and 2.61 Å", "O6": "2 Mn at 1.91 and 2.10 Å, 2 Y at 2.28 and 2.56 Å and 1 Ca at 2.57 Å", "O7": "2 Mn at 1.94 and 2.14 Å and 3 Y (1 at 2.30, 1 at 2.44 and 1 at 2.64 Å)", "O8": "2 Mn at 1.97 and 2.03 Å (146° apart), 2 Y at 2.32 and 2.46 Å and 1 Ca at 2.67 Å"}, "shortest_distances_of_other_pairs_Å": {"Y–Mn": 3.05, "Ca–Mn": 3.07, "Y–Y": 3.69, "Mn–Mn": 3.71, "Ca–Y": 3.74}, "lowest_mixture_of_other_formulas": [{"formula": "CaY2Mn3O9", "space_group": "Pnma", "share_of_atoms": 0.75, "formation_energy_eV_per_atom": -2.889, "structure_is_by_analogy": true}, {"formula": "YMnO3", "space_group": "P6_3cm", "share_of_atoms": 0.25, "formation_energy_eV_per_atom": -3.046, "structure_is_from": "the Materials Project"}], "energy_above_that_mixture_meV_per_atom": 2}, "structure": {"cell": {"a": 5.276, "b": 7.477, "c": 5.611, "beta": 90.96}, "sites": [["Ca", "1a", 0.0016, 0, 0.0038], ["Y", "1a", 0.4719, 0, 0.5115], ["Y", "1b", 0.504, 0.5, 0.3708], ["Y", "1b", 0.9689, 0.5, 0.869], ["Mn", "2c", 0.4842, 0.2482, 0.9425], ["Mn", "2c", 0.9897, 0.2487, 0.4385], ["O", "1a", 0.577, 0, 0.9079], ["O", "1a", 0.8847, 0, 0.4125], ["O", "1b", 0.0901, 0.5, 0.4721], ["O", "1b", 0.3835, 0.5, 0.9726], ["O", "2c", 0.1892, 0.204, 0.7393], ["O", "2c", 0.289, 0.2043, 0.2601], ["O", "2c", 0.6969, 0.3028, 0.6297], ["O", "2c", 0.7862, 0.3066, 0.1388]], "relaxed_in": "r²SCAN+U (U = 1.7 eV on Mn)", "before_relaxation": {"source": "a guess, made by putting other elements into another crystal's structure, and relaxing or resizing it with learned potentials", "space_group": "Pm", "cell": {"a": 5.263, "b": 7.495, "c": 5.557, "beta": 90.68}, "sites": [["Ca", "1a", 0, 0, 0], ["Y", "1a", 0.4699, 0, 0.5087], ["Y", "1b", 0.504, 0.5, 0.3729], ["Y", "1b", 0.9709, 0.5, 0.871], ["Mn", "2c", 0.4848, 0.2483, 0.9425], ["Mn", "2c", 0.9889, 0.2488, 0.4384], ["O", "1a", 0.5702, 0, 0.9093], ["O", "1a", 0.8857, 0, 0.4137], ["O", "1b", 0.0872, 0.5, 0.4705], ["O", "1b", 0.3879, 0.5, 0.9718], ["O", "2c", 0.1865, 0.2064, 0.734], ["O", "2c", 0.2899, 0.2056, 0.2562], ["O", "2c", 0.6952, 0.302, 0.6339], ["O", "2c", 0.7896, 0.3055, 0.1435]]}}, "notes_on_the_results": {"notes": ["Through its 8 O, Ca shares faces with 2 Mn, edges with 4 Y and 4 Mn, and corners with 6 Y and 2 Mn. Through its 8 O, Y1 shares faces with 2 Mn, edges with 2 Ca, 2 Y and 4 Mn, and corners with 2 Ca, 4 Y and 2 Mn. Through its 8 O, Y2 shares faces with 2 Mn, edges with 4 Y and 4 Mn, and corners with 4 Ca, 2 Y and 2 Mn. Through its 8 O, Y3 shares faces with 2 Mn, edges with 2 Ca, 2 Y and 4 Mn, and corners with 6 Y and 2 Mn. Through its 6 O, Mn1 shares faces with 2 Y, edges with 2 Ca and 2 Y, and corners with 2 Y and 6 Mn (Mn–O–Mn 146 to 151°). Through its 6 O, Mn2 shares faces with 1 Ca and 1 Y, edges with 4 Y, and corners with 1 Ca, 1 Y and 6 Mn (Mn–O–Mn 146 to 151°).", "The relaxed crystal is itself among the listed phases, one built by analogy with a form of CaNd₃Mn₄O₁₂.", "Occupations of the d shells' natural orbitals, out of 1 for each spin, with U = 1.7 eV on Mn: Mn1, majority 1.00, 0.99 × 2, 0.90, 0.57 and minority 0.22, 0.16, 0.09, 0.08, 0.06; Mn2, majority 1.00 × 2, 0.99, 0.73, 0.57 and minority 0.25, 0.21, 0.10, 0.09, 0.08.", "The electrons with a U may settle in several states, and this is the lowest that a search found in this cell.", "Its Fermi level lies about 1.4 eV above a gap of about 0.5 eV, with 3 electrons between them for every 20 atoms.", "The crystal comes out as a metal with its U, which suits insulators: a U favours moments, and an order of charges or orbitals that would open a gap can be missed."]}, "run_times": {"relaxation_and_ground_state": ["The learned potential PET-OMat, first guess at the structure, which DFT may not use (20 atoms): 10 s on 4 vCPUs (AMD EPYC).", "r²SCAN+U single point, 4 runs (20 atoms, spin-polarised): from 17 s (24 k-points, light settings) to 46 s (54 k-points) on 4 vCPUs (AMD EPYC), summing to 1.9 min.", "r²SCAN+U single point, 41 runs (spin-polarised): from 21 s (20 atoms, 126 k-points, light settings) to 3.8 min (40 atoms, 200 k-points) on 16 vCPUs, summing to 41 min.", "r²SCAN+U search for the lowest filling of the orbitals, 2 runs (20 atoms, 12 k-points, spin-polarised, light settings): 19 to 26 s each on 4 vCPUs (AMD EPYC).", "r²SCAN+U relaxation, 3 runs (spin-polarised): from 83 s (20 atoms, 180 k-points, 6 steps) to 2.9 min (40 atoms, 100 k-points, 5 steps) on 16 vCPUs (AMD EPYC), summing to 6.6 min.", "r²SCAN+U single point with band energies, 2 runs (20 atoms, 400 k-points, spin-polarised): 69 s (bands at 5 k-points) and 2.0 min (bands at 301 k-points) on 16 vCPUs (AMD EPYC).", "Together these used 14 vCPU-hours."]}}